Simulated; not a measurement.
{"formula": "Ag5VS4Br2", "space_group": "Amm2", "property": "Bader charges", "method": {"name": "r²SCAN, with Bader's analysis of the density", "program": "our DFT code", "known_error": "In our tests on over 100 crystals, our DFT code's and VASP's mean charges of an element differed by 0.01 e in the median, and by about 0.3 e at most, in perchlorates, where our DFT code's match a calculation with all the electrons."}, "notes": ["A Bader charge is not an oxidation state: in a salt it's usually smaller, and in an alloy it also counts how the atoms share the space.", "Our own script averages the atoms' charges, and gives any maximum of the density on a bond between two like atoms of a non-metal or metalloid to those atoms.", "The remaining notes are on the crystal's structure and ground state.", "r²SCAN puts Cu's and Ag's filled d levels too high, so such a compound's gap is typically 0.6 to 1.1 eV too narrow, and can close."], "structure": {"cell": {"a": 7.491, "b": 11.426, "c": 6.351}, "sites": [["Ag", "2a", 0, 0, 0], ["Ag", "8f", 0.2985, 0.1797, 0.4665], ["V", "2b", 0.5, 0, 0.0386], ["S", "4c", 0.2649, 0, 0.2402], ["S", "4e", 0.5, 0.1532, 0.8345], ["Br", "4d", 0, 0.1758, 0.7115]], "relaxed_in": "r²SCAN", "starting_structure": "a calculated one, made by putting other elements into a structure from the Materials Project or the Crystallography Open Database and relaxing it with the learned potential PET-OMat"}, "values": {"mean_charges_e": {"Ag": 0.5, "V": 1.61, "S": -0.78, "Br": -0.51}, "mean_basin_volumes_Å3": {"Ag": 20.4, "V": 10.0, "S": 24.9, "Br": 30.1}}, "ground_state": {"method": "r²SCAN", "program": "our DFT code", "energy_above_hull_meV_per_atom": 17, "magnetic_order": "none"}, "run_times": {"this_property": ["Our DFT code, r²SCAN single point with Bader charges (12 atoms, 144 k-points): 27 s on 4 vCPUs (AMD EPYC)."]}}